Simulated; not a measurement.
{"material": "Two layers of H-MoTe₂, parallel, at −4% biaxial strain", "series": ["Two layers of H-MoTe₂, parallel: the biaxial strain changes"], "method": "Plane-wave PAW DFT in VASP, with static nuclei and a dipole correction, for a free-standing stack. It's relaxed in r²SCAN+rVV10 at 380 eV and 12×12 k-points, and again in each of rev-vdW-DF2, optB86b-vdW and LDA, on that method's own lattice. The lattice is the lone layer's, with the stated strain (positive is tensile). HSE06-D3(BJ) gives single points on the r²SCAN+rVV10 structures, at 350 eV and 9×9 k-points. The RPA is a single point on PBEsol's orbitals at the r²SCAN+rVV10 structures, at 350 eV and 6×6 k-points in a cell 23 Å high, extrapolated from a response of up to 150 eV, without its long-wave term. Levels are generalised Kohn–Sham ones, on the mesh and the lines of symmetry, or for HSE06 on its mesh and at the main method's edges and valleys. Spin–orbit coupling is left out unless it's named, and starts with spin were tried in r²SCAN+rVV10. Each layer's type of structure is assumed, and it may never have been made in that form. The whole upper layer is shifted along the cell's long diagonal, and at each shift only its mean place in the plane is held. Each stacking keeps its symmetry, which in the hollows is threefold. Barriers and stresses are read from a Fourier series through those energies and slopes. Real bilayers switch by moving their walls, so the barrier gives no coercive field. The FFT grids are set by hand, so that compared runs share them, and VASP warns wherever one is under its accurate size.", "definitions": "In the eclipsed stacking the facing anions lie over each other, and the hollow ones are a third and two thirds of the cell's long diagonal from it. A stacking's letters are its planes' sites from the bottom, with capitals for the anions and a space between layers. Two layers are parallel if the sites run the same way from the first plane of each to its second. The binding energy is against the layers alone on the same lattice, per area of one interface, and a spacing is between the facing planes of atoms. The potential's step is the electrostatic potential in the vacuum above less that below, and so is positive where the dipole points up. An electron's vacuum level is that much higher below than above. The polarisation is the dipole per area, which is ε₀ times the step. The moved electrons are those that cross the middle of a gap as the layers are put together.", "known_errors": ["Against measurements, r²SCAN+rVV10's mean absolute error, as a share of their mean, is 16% for the steps of BN's and four dichalcogenides' parallel stacks of 2 to 6 layers (chiefly Wang et al., arXiv:2108.07659, and Cao et al., arXiv:2407.20303; 14 values, mostly too low; 18% in changes between like cases, with 13 of 16 the right way; mark met); 2.8% for a BN bilayer's steps up to 1.7 GPa (arXiv:2609.30491; 5 values, mostly too high; 13% in changes between like cases, with 10 of 10 the right way; mark met); 6% for the splittings at K between the layers of WSe₂ (2 values; 36% in changes between like cases, with 1 of 1 the right way; mark met); 7% for bilayers' shear modes (10 values, mostly too low; 29% in changes between like cases, with 4 of 4 the right way; mark met); 6% for their breathing modes (7 values, mostly too low; 48% in changes between like cases, with 5 of 5 the right way; mark met); 51% for a shear wall's width in WS₂ (Weston et al., arXiv:1911.12664, who don't define it; 1 value, too high; mark missed); 0.3% for hexagonal layers' lattice constants, against their bulk crystals' (11 values, mostly too high; 2.2% in changes between like cases, with 53 of 53 the right way; mark met); 1.6% for the distances between layers' middles, against their bulk crystals' (13 values, mostly too high; 3.4% in changes between like cases, with 67 of 67 the right way; mark met). The marks are our own, and were set beforehand.", "Barriers and binding energies weren't checked against measurements. In an early sample of these bilayers, the bridge's energy differs from the RPA's by 6% (40 cases, and 30% at worst) in r²SCAN+rVV10, and by 77% (40 cases, mostly above, and 124% at worst) in HSE06-D3(BJ). Neither the RPA nor HSE06-D3(BJ) has its own spacings, on which that energy depends steeply.", "The LDA has no long-range dispersion. Its binding energies in an early sample of bilayers differ from r²SCAN+rVV10's by 34% (144 cases, mostly below, and 50% at worst).", "In an early sample, Quantum ESPRESSO differs from VASP by 7% (47 cases, mostly below, and at worst −9.9 against +1.9 mV) in the step, and 11% (56 cases, mostly below, and 18% at worst) in the bridge's energy. Each such percentage is the sum of the differences' sizes over the sum of the values'. A later case can differ by more than the sample's worst.", "A Janus layer's own step differs between the codes through Quantum ESPRESSO's potentials, which were made for PBE. In one MoSSe layer its step is 11% under VASP's with PseudoDojo's and 5% over with SG15's, while harder potentials move VASP's by under 2%.", "Band edges and gaps weren't checked against measurements. These methods' gaps, HSE06's included, are usually under a free layer's quasiparticle gap."], "layers_from_the_bottom": [{"layer": "H-MoTe₂", "structure": "trigonal prismatic (H)", "r²SCAN+rVV10": {"own_lattice_constant_A": 3.536, "strain_percent": -4.0, "size_of_its_own_step_V": 0.0}}], "symmetry": "The two hollow stackings are each other's mirror images, with the same energy and opposite dipoles. So only the first is listed, and the bridge and the eclipsed stacking have no vertical dipole.", "lattice_constant_A": {"r²SCAN+rVV10": 3.395, "rev-vdW-DF2": 3.382, "optB86b-vdW": 3.378, "LDA": 3.326}, "binding_energy_in_the_lower_hollow_meV_per_A2": {"r²SCAN+rVV10": 22.08, "LDA": 12.94}, "stackings": {"first hollow": {"sites": "AbA BcB", "spacing_A": {"r²SCAN+rVV10": 3.663, "rev-vdW-DF2": 3.536, "optB86b-vdW": 3.54, "LDA": 3.445}, "potential's_step_mV": {"r²SCAN+rVV10": -31.6, "rev-vdW-DF2": -35.6, "optB86b-vdW": -34.0, "LDA": -40.2, "HSE06-D3(BJ)": -32.1}, "upward_force_left_on_the_upper_layer_eV_per_A_per_cell": {"HSE06-D3(BJ)": -0.204}, "electrons_moved_up_1e12_per_cm2": {"r²SCAN+rVV10": [0.85]}, "rise_of_the_mean_potential_at_the_atoms_between_the_layers_mV": {"r²SCAN+rVV10": -29.1, "rev-vdW-DF2": -31.7, "rev-vdW-DF2 with spin–orbit coupling": -33.0, "optB86b-vdW": -30.3, "LDA": -35.1, "HSE06": -30.0}, "shear_mode_of_rigid_layers_per_cm": {"r²SCAN+rVV10": 13.3, "optB86b-vdW": 14.7, "LDA": 16.4}, "breathing_mode_of_rigid_layers_per_cm": {"r²SCAN+rVV10": 22.9, "rev-vdW-DF2": 24.0, "optB86b-vdW": 23.8, "LDA": 23.9}, "gap_eV": {"r²SCAN+rVV10": 0.995, "rev-vdW-DF2": 0.674, "rev-vdW-DF2 with spin–orbit coupling": 0.655, "optB86b-vdW": 0.668, "LDA": 0.536, "HSE06": 1.286}, "valence_and_conduction_edges_against_the_vacuum_above_eV": {"r²SCAN+rVV10": [-4.895, -3.901], "rev-vdW-DF2": [-4.764, -4.091], "rev-vdW-DF2 with spin–orbit coupling": [-4.735, -4.08], "optB86b-vdW": [-4.706, -4.038], "LDA": [-4.684, -4.148], "HSE06": [-5.015, -3.728]}, "their_places": {"r²SCAN+rVV10": ["M, with 37% and 63% on the layers from the bottom", "0.58 of the way from Γ to K, with 56% and 44% on the layers from the bottom"], "rev-vdW-DF2 with spin–orbit coupling": ["0.06 of the way from M to K, with 36% and 64% on the layers from the bottom", "0.61 of the way from Γ to K, with 56% and 44% on the layers from the bottom"], "HSE06": ["M, with 36% and 64% on the layers from the bottom", "0.58 of the way from Γ to K, with 56% and 44% on the layers from the bottom"]}, "splitting_of_the_top_two_filled_levels_at_K_meV": {"r²SCAN+rVV10": 38.0, "rev-vdW-DF2": 43.0, "rev-vdW-DF2 with spin–orbit coupling": 47.0, "optB86b-vdW": 41.0, "LDA": 51.0, "HSE06": 40.0}}, "bridge": {"sites": "midway between the hollows", "energy_over_the_first_hollow_meV_per_cell": {"r²SCAN+rVV10": 14.79, "LDA": 20.03, "HSE06-D3(BJ)": 35.32, "RPA@PBEsol": 15.75}, "spacing_A": {"r²SCAN+rVV10": 3.777, "LDA": 3.608}, "upward_force_left_on_the_upper_layer_eV_per_A_per_cell": {"HSE06-D3(BJ)": -0.187}}, "eclipsed": {"sites": "AbA AbA", "energy_over_the_first_hollow_meV_per_cell": {"r²SCAN+rVV10": 70.34, "LDA": 72.08, "HSE06-D3(BJ)": 158.68}, "spacing_A": {"r²SCAN+rVV10": 4.264, "rev-vdW-DF2": 4.169, "optB86b-vdW": 4.173, "LDA": 4.21}, "upward_force_left_on_the_upper_layer_eV_per_A_per_cell": {"HSE06-D3(BJ)": -0.143}}}, "sliding_between_the_hollows": {"change_in_the_step_from_the_first_to_the_second_mV": {"r²SCAN+rVV10": 63.2, "rev-vdW-DF2": 71.2, "optB86b-vdW": 68.0, "LDA": 80.3, "HSE06-D3(BJ)": 64.2}, "half_the_change_in_polarisation_pC_per_m": {"r²SCAN+rVV10": 0.28, "rev-vdW-DF2": 0.315, "optB86b-vdW": 0.301, "LDA": 0.356, "HSE06-D3(BJ)": 0.284}, "methods_agree_on_that_change's_sign": "yes", "barrier_from_the_lower_hollow_meV_per_cell": {"r²SCAN+rVV10": 14.79, "LDA": 20.03}, "barrier_from_the_lower_hollow_meV_per_A2": {"r²SCAN+rVV10": 1.482, "LDA": 2.091}, "largest_shear_stress_out_of_the_lower_hollow_MPa": {"r²SCAN+rVV10": 382.0, "LDA": 556.0}}, "lone_wall_between_opposite_domains": {"model": "These are worked out from each method's sliding curve and the layer's stiffness, by the continuum Frenkel–Kontorova model of two flat sheets that share the strain, and not from a cell with a wall in it. A shear wall runs along the slip, and a tensile one across it. The width is the slip over its steepest gradient.", "layer's_C11_and_C12_N_per_m": {"r²SCAN+rVV10": [123.5, 24.7], "rev-vdW-DF2": [122.6, 24.5], "optB86b-vdW": [123.8, 24.7], "LDA": [135.0, 25.8]}, "shear_wall's_energy_eV_per_nm": {"r²SCAN+rVV10": 0.883, "optB86b-vdW": 0.968, "LDA": 1.091}, "shear_wall's_width_nm": {"r²SCAN+rVV10": 4.47, "optB86b-vdW": 4.06, "LDA": 3.88}, "tensile_wall's_energy_eV_per_nm": {"r²SCAN+rVV10": 1.396, "optB86b-vdW": 1.529, "LDA": 1.716}, "tensile_wall's_width_nm": {"r²SCAN+rVV10": 7.07, "optB86b-vdW": 6.42, "LDA": 6.1}}, "r²SCAN+rVV10_along_the_long_diagonal": {"shift_from_the_eclipsed_stacking_A": [0.0, 0.98, 1.96, 2.45, 2.94], "energy_meV_per_cell": [70.34, 43.35, 0.0, 8.37, 14.79], "spacing_A": [4.264, 4.007, 3.663, 3.722, 3.777], "potential's_step_mV": [0.0, -5.3, -31.6, -20.5, 0.0]}, "r²SCAN+rVV10_structure_in_the_first_hollow": {"cell_A": [[2.9399, -1.6974, 0.0], [2.9399, 1.6974, 0.0], [0.0, 0.0, 25.0]], "fractional_positions": {"Te": "0.0000 0.0000 0.2785; 0.0000 0.0000 0.4268; 0.3333 0.3333 0.5733; 0.3333 0.3333 0.7216", "Mo": "0.3333 0.3333 0.3525; 0.6667 0.6667 0.6474"}}, "run_times": ["r²SCAN+rVV10 relaxation in VASP, 8 runs (3 to 6 atoms): 42 to 306 s each on 8 vCPUs (AMD EPYC, Intel Xeon).", "r²SCAN+rVV10 relaxation in VASP, 4 runs (6 atoms): 318 to 413 s each on 16 vCPUs (AMD EPYC).", "r²SCAN+rVV10 single point and bands in VASP (6 atoms): 104 s on 16 vCPUs (AMD EPYC).", "r²SCAN+rVV10 single points in VASP, 2 runs (6 atoms): 106 to 339 s each on 8 vCPUs (AMD EPYC).", "rev-vdW-DF2 relaxation in VASP, 10 runs (3 to 6 atoms): 27 to 300 s each on 8 vCPUs (AMD EPYC, Intel Xeon).", "rev-vdW-DF2 single point and bands in VASP (6 atoms): 90 s on 8 vCPUs (AMD EPYC).", "rev-vdW-DF2 single point and bands with spin–orbit coupling in VASP (6 atoms): 412 s on 16 vCPUs (AMD EPYC).", "rev-vdW-DF2 single points in VASP (6 atoms): 182 s on 8 vCPUs (AMD EPYC).", "optB86b-vdW relaxation in VASP, 10 runs (3 to 6 atoms): 25 to 192 s each on 8 vCPUs (AMD EPYC, Intel Xeon).", "optB86b-vdW single point and bands in VASP (6 atoms): 100 s on 8 vCPUs (AMD EPYC).", "optB86b-vdW single points in VASP (6 atoms): 174 s on 8 vCPUs (AMD EPYC).", "LDA relaxation in VASP, 10 runs (3 to 6 atoms): 19 to 184 s each on 8 vCPUs (AMD EPYC, Intel Xeon).", "LDA single point and bands in VASP (6 atoms): 105 s on 8 vCPUs (AMD EPYC).", "LDA single points in VASP (6 atoms): 185 s on 8 vCPUs (AMD EPYC).", "HSE06-D3(BJ) single point in VASP, 3 runs (6 atoms): 702 to 947 s each on 32 vCPUs (AMD EPYC).", "r²SCAN+rVV10 single points with spin in VASP (6 atoms): 429 s on 8 vCPUs (AMD EPYC).", "r²SCAN+rVV10 single points of the layers, together and alone, in VASP (6 atoms): 172 s on 8 vCPUs (AMD EPYC).", "RPA single point on PBEsol's orbitals in VASP, 2 runs (6 atoms): 2,471 to 4,999 s each on 32 vCPUs (AMD EPYC)."]}